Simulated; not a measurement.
{"material": "amorphous Si₅₇Hf₂₉Pb₁₄ oxide", "nominal_atomic_percent": {"Hf": 10.14, "O": 65.03, "Pb": 4.9, "Si": 19.93}, "how_its_cells_were_made": "The learned potential PET-MAD-S 1.6 cooled 6 melts of about 100 atoms (starting temperature 4300 to 4500 K) at 94 to 98 K/ps, with its pressure corrected to DFT's, to 45% of their starting temperature, and then to 300 K in a few ps. VASP, in r²SCAN+rVV10 without spin, then relaxed each glass's atoms and volume at 0 K. Springs kept the hot anions from pairing. So fast a quench leaves more disorder than a real glass has, and the composition may really crystallise or unmix.", "cell": "Number 4 of 6. One cell's values scatter about the glass's.", "atoms_in_the_cell": {"Hf": 10, "O": 65, "Pb": 5, "Si": 20}, "structure": {"method": "A learned potential's quench, last relaxed in r²SCAN+rVV10 by our DFT code.", "cubic_cell_side_angstrom": 11.18, "positions_angstrom": {"Hf": [[3.2, 9.6, 6.7], [4.1, 3.73, 3.59], [10.93, 1.3, 6.51], [10.69, 3.16, 0.8], [7.24, 9.74, 0.69], [7.21, 5.2, 5.29], [6.38, 8.95, 5.66], [1.82, 4.35, 6.52], [4.85, 1.0, 1.95], [3.72, 10.8, 10.38]], "O": [[2.71, 3.26, 10.82], [7.74, 4.6, 3.51], [0.56, 10.41, 2.95], [10.78, 10.17, 5.39], [5.67, 4.89, 10.92], [10.22, 5.54, 8.12], [7.06, 0.68, 1.91], [7.79, 4.66, 0.92], [6.11, 6.06, 6.87], [5.81, 8.54, 1.31], [3.24, 1.02, 0.59], [5.41, 10.99, 0.34], [5.0, 1.74, 4.08], [8.99, 8.65, 0.18], [10.34, 7.9, 6.71], [4.52, 7.89, 5.89], [8.91, 5.86, 5.99], [2.85, 0.35, 7.21], [0.77, 1.62, 0.66], [5.08, 5.25, 4.81], [4.29, 9.38, 8.76], [8.54, 6.78, 2.25], [4.84, 1.92, 6.66], [0.47, 5.71, 5.98], [7.46, 3.45, 6.16], [1.0, 0.95, 4.98], [10.05, 4.62, 2.14], [5.08, 10.58, 5.7], [1.54, 6.96, 1.76], [8.91, 1.49, 7.41], [2.57, 3.75, 4.86], [1.24, 3.76, 1.59], [11.12, 11.16, 8.05], [9.47, 1.89, 5.04], [9.14, 2.03, 1.38], [10.38, 4.03, 10.25], [8.0, 9.39, 2.69], [6.49, 8.68, 7.55], [4.35, 1.15, 9.2], [0.46, 2.98, 7.0], [3.83, 5.14, 9.3], [6.91, 2.51, 11.07], [8.56, 7.44, 9.07], [3.4, 5.25, 2.55], [5.52, 7.08, 9.51], [8.33, 9.52, 5.82], [3.3, 5.71, 6.77], [1.74, 10.42, 9.94], [1.62, 9.06, 7.72], [7.06, 0.95, 5.53], [3.82, 7.82, 2.75], [2.92, 3.04, 8.08], [6.7, 9.39, 9.95], [10.76, 6.65, 10.4], [3.15, 2.39, 2.4], [3.74, 6.63, 0.32], [3.29, 9.39, 0.75], [9.73, 8.06, 4.16], [1.35, 4.88, 9.04], [4.58, 10.42, 2.84], [5.56, 3.28, 1.95], [7.12, 7.48, 4.4], [10.68, 9.07, 9.43], [8.28, 0.2, 10.86], [2.23, 9.72, 5.01]], "Pb": [[9.37, 0.32, 3.22], [7.57, 5.55, 8.75], [8.59, 10.61, 8.63], [0.82, 5.32, 3.22], [0.95, 9.2, 1.04]], "Si": [[3.13, 6.67, 1.83], [10.31, 6.27, 6.66], [6.41, 3.84, 0.7], [0.99, 10.59, 4.49], [2.21, 2.37, 1.0], [9.69, 7.92, 10.11], [8.31, 7.95, 3.33], [5.72, 8.63, 8.97], [2.71, 4.01, 9.44], [9.79, 8.88, 5.56], [4.65, 6.0, 10.37], [11.01, 5.3, 9.51], [8.54, 5.17, 2.25], [3.73, 1.57, 7.81], [0.75, 9.93, 8.77], [7.83, 1.4, 0.65], [8.19, 2.01, 6.05], [5.43, 1.0, 5.45], [4.41, 9.09, 1.91], [4.65, 6.24, 6.11]]}}, "density": {"method": "The volume that VASP's r²SCAN+rVV10 gave after the learned potential's quench.", "known_error": "It was 4% from the measured density (root mean square) in 45 oxide glasses and dense films.", "g_per_cm3": 5.26}, "thermal_conductivity": {"method": "Calculated by the harmonic theory of Allen and Feldman, in r²SCAN+rVV10 without spin, by our plane-wave PAW DFT code. That relaxed the cell's atoms again at its volume, to 0.003 eV/Å, and found its force constants by perturbation theory, at 500 eV and Γ. They were interpolated to 4×4×4 wavevectors, with the long-ranged forces of the Born charges. A mode's diffusivity sums its couplings to the others by the heat flux, and we gave that sum's delta function a Gaussian's standard deviation of 1.3 meV, which is four spacings of the lower half of the modes. The modes have Bose–Einstein statistics, and the structure is frozen at every temperature. Anharmonicity, the long free paths of sound waves, any electrons' heat and a film's interfaces are left out.", "known_error": "It usually reads low, and it failed its check on films. For about 55 bulk oxide glasses at room temperature, it gave a median 0.8 of the measured value, and 0.65 to 1.1 for eight in ten. About a quarter of those were measured as diffusivities, which we multiplied by our own heat capacities. For 19 oxide and nitride films the median was 0.8 too, but that range was 0.5 to 1.6, and it predicted the changes between one laboratory's films no better than assuming none. In–Zn and In–Ga–Zn oxides read 0.45 to 0.75, and no oxide of Hf or Zr could be checked. Other temperatures are nearly unchecked, and the cold values can be much lower still, as Si₃N₄'s was at 100 K.", "at_300_k_w_per_m_k": 0.569, "along_x_y_and_z_at_300_k_w_per_m_k": [0.613, 0.573, 0.522], "by_temperature_w_per_m_k": {"100 K": 0.32, "150 K": 0.417, "200 K": 0.484, "250 K": 0.532, "300 K": 0.569, "400 K": 0.621, "500 K": 0.653, "600 K": 0.675}}, "dielectric_response": {"method": "Perturbation theory in r²SCAN+rVV10 by our DFT code, on a shifted 2×2×2 mesh, with the ions' part from the harmonic modes at Γ. One soft mode can dominate that part in a cell.", "known_error": "These weren't themselves checked against measurements. In 356 oxide cells both constants were a median 2% above those of a method in VASP, whose static constant erred by about 25% against measured oxides. That one was 1.6 to 1.8 times too high for five of nine films with much La or Zr, and only 0.4 to 0.6 of the four highest measured constants, those of Nb₂O₅, SrTa₂O₆, LaLuO₃ and a bismuth borate.", "electronic_dielectric_constant": 3.11, "static_dielectric_constant": 10.1, "mean_born_charges_e": {"Hf": 4.63, "O": -1.99, "Pb": 2.95, "Si": 3.43}}, "run_times": ["r²SCAN+rVV10 relaxation, perturbation theory with a field and Allen–Feldman sums in our DFT code (100 atoms): 596 s on 16 vCPUs (AMD EPYC)."]}